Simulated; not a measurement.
{"formula": "KBaUS4", "space_group": "I4mm", "property": "electric field gradients and quadrupole couplings", "method": {"name": "r²SCAN+rVV10", "program": "dft", "known_error": "In our tests on 74 crystals, none a known magnet or with a U, 83 quadrupole couplings lay typically 10% from the measured ones, but small ones can be far off, and in four salts with nearly degenerate d orbitals Fe's Mössbauer splittings were mostly 1.6 to 3 times too large."}, "notes": ["The gradients are for atoms at rest. Vzz is the tensor's principal value of largest size. A coupling is the size of eQVzz/h, for the isotope's tabulated quadrupole moment Q (Stone, IAEA, INDC(NDS)-0833, 2021). A site's number counts its element's sites in the structure's order.", "Spin–orbit coupling is left out, which can move the gradients at and beside U. In our tests it moved some heavy elements' by next to nothing, and Bi's in Bi₂Se₃ by over half.", "The gradients are those of the magnetic state, whose order, uneven filling of the orbitals or slight distortion can give a site a gradient or an asymmetry that the structure's symmetry forbids. Where it makes a site's atoms differ, the largest is given. An NQR line leaves out the hyperfine field of that order, which would split it.", "The remaining notes are on the crystal's structure and ground state.", "A partly filled 5f shell has several states in r²SCAN, and a calculation can end in one that is up to 0.1 eV per atom above the lowest, with another gap and another ranking of the magnetic orders.", "The ground state's moments on uranium are the spins alone, without the orbital moments that spin–orbit coupling brings. The real moments on uranium, and their order, may be quite different, or they may vanish.", "r²SCAN puts the filled 5f levels of uranium too high and the empty ones too low, so the real gap may be much wider than r²SCAN's.", "With spin–orbit coupling a gap in r²SCAN+rVV10 is usually too narrow, so it needn't be nearer the real one than the gap without.", "r²SCAN+rVV10 can choose the wrong magnetic order, or give one to a crystal that really has none."], "values": {"sites": {"K": {"Vzz_1e21_V_per_m2": -0.68, "asymmetry": 0.0, "Vzz_axis": "along c (towards a neighbouring S)", "isotope": "39K", "quadrupole_coupling_size_MHz": 0.987, "highest_NQR_line_MHz": 0.493}, "Ba": {"Vzz_1e21_V_per_m2": -6.11, "asymmetry": 0.0, "isotope": "137Ba", "quadrupole_coupling_size_MHz": 34.9, "highest_NQR_line_MHz": 17.4}, "U": {"Vzz_1e21_V_per_m2": null}, "S1": {"Vzz_1e21_V_per_m2": -1.52, "asymmetry": 0.0, "isotope": "33S", "quadrupole_coupling_size_MHz": 2.55, "highest_NQR_line_MHz": 1.28}, "S2": {"Vzz_1e21_V_per_m2": -2.09, "asymmetry": 0.0, "isotope": "33S", "quadrupole_coupling_size_MHz": 3.5, "highest_NQR_line_MHz": 1.75}, "S3": {"Vzz_1e21_V_per_m2": 2.34, "asymmetry": 0.34, "isotope": "33S", "quadrupole_coupling_size_MHz": 3.92, "highest_NQR_line_MHz": 2.0}}}, "structure": {"cell": {"a": 5.174, "c": 15.697}, "sites": [["K", "2a", 0, 0, 0], ["Ba", "2a", 0, 0, 0.2833], ["U", "2a", 0, 0, 0.6393], ["S", "2a", 0, 0, 0.479], ["S", "2a", 0, 0, 0.8029], ["S", "4b", 0, 0.5, 0.1466]], "relaxed_in": "r²SCAN+rVV10", "starting_structure": "a calculated one from the Alexandria database"}, "ground_state": {"method": "r²SCAN+rVV10", "program": "dft", "energy_above_hull_meV_per_atom": 38, "magnetic_order": "antiferromagnetic"}, "notes_on_the_results": {"notes": ["In 10²¹ V/m², Vzz comes out as −17.6 (asymmetry 0.00) at U. That isn't given as a value, since the f shell may be partly filled, and this calculation can't be relied on for which of its orbitals are filled."]}, "run_times": {"this_property": ["r²SCAN+rVV10 single point with electric field gradients (14 atoms, 200 k-points, spin-polarised): 60 s on 16 vCPUs (Intel Xeon)."]}}